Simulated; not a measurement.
{"formula": "Ca2MnO3", "space_group": "I4/mmm", "property": "magnetocrystalline anisotropy and orbital moments", "method": {"name": "r²SCAN with spin–orbit coupling, in the projected form, by second variation", "program": "dft", "known_error": "On insulators with first-row d³ or high-spin d⁵ ions in our tests, it missed the measured anisotropy by up to 0.35 meV per magnetic atom. On eight of those in the DFT code, second variation missed by up to 0.13 meV, which was half of that crystal's measured value, and gave the wrong sign for one with a tiny anisotropy. r²SCAN has no unique form for spins that can tilt. On 60 random magnets with small cells, in the DFT code but with older PAW data and coarser k-meshes, the spin–orbit part in its multicollinear form, which we trust less, differed from the projected form's by a median of 21%, and had the other sign for 6. In the projected form, second variation came within 10% of self-consistent runs for 56 of the 58 of those that had both."}, "notes": ["In the calculated order, spins are opposed in half of the Mn–Mn pairs at 3.33 Å and in all at 4.71 Å. The real crystal's pattern can be another.", "The anisotropy is for 0 K, and includes the dipolar energy. We haven't tested the orbital moments against measurements.", "An element's sites are numbered as they come in the structure.", "The remaining notes are on the crystal's structure and ground state.", "In our tests on oxides of divalent Mn or Ni, the gap in r²SCAN with a U was mostly too narrow, by up to 1.8 eV.", "r²SCAN+U can choose the wrong magnetic order, or give one to a crystal that really has none."], "values": {"anisotropy_constant_MJ_per_m3": 0.11, "anisotropy_energy_meV_per_magnetic_atom": 0.053, "easy_axis": "a", "hard_axis": "[0 1 0]", "direction_is_clear_of_the_known_error": false, "orbital_moments_μB": {"spins along a": {"Mn": 0.003}, "spins along [0 0.08 1]": {"Mn": 0.003}}}, "structure": {"cell": {"a": 3.329, "c": 13.907}, "sites": [["Ca", "4e", 0, 0, 0.3374], ["Mn", "2a", 0, 0, 0], ["O", "2b", 0, 0, 0.5], ["O", "4e", 0, 0, 0.1608]], "relaxed_in": "r²SCAN+U (U = 1.7 eV on Mn)", "starting_structure": "a calculated one from the Materials Project"}, "ground_state": {"method": "r²SCAN+U", "program": "dft", "energy_above_hull_meV_per_atom": 27, "magnetic_order": "antiferromagnetic"}, "notes_on_the_results": {"notes": ["Spin–orbit coupling is added to the collinear state by second variation. In r²SCAN the spin moments within atomic spheres are Mn ±4.23, O2 ±0.04 μB. This calculation leaves out the U, so its moments and gap differ from the ground state's. Without spin–orbit coupling, and on a rough k-mesh, the gap is about 2.7 eV.", "The easiest direction comes out as a. Spins along [0 0.08 1] cost 0.053 meV per magnetic atom more, and along [0 1 0], the hardest, 0.170. The barrier between the first two is K = 0.110 MJ/m³. In our tests on insulators semilocal functionals have missed by as much as this K, so which direction is easiest is in some doubt. The order has less symmetry than the crystal, and this is for the domain whose spins are reversed by the shortest step along b and kept by that along a.", "In meV per magnetic atom, the energy along [0 0.08 1] less that along a is made of −0.006 from spin–orbit coupling in second variation and +0.058 from the dipolar fields between the atoms (without a sample's shape). Half the change in each element's spin–orbit energy is Ca −0.001, Mn −0.010, O +0.005. That splits what two elements cause together equally between them, and would add up to the first part if second order were exact.", "Orbital moments are means over a site's atoms, projected on orthogonalised (Löwdin) atomic orbitals, in second variation, and positive where parallel to the atom's spin.", "The dipolar part is summed over the spin density of the run without spin–orbit coupling. It leaves out each atom's field on itself, taking an atom to be all the points that lie nearest to it. With touching spheres as the atoms, it would be +0.063 meV per magnetic atom, in place of +0.058.", "In its projected form, r²SCAN sees the spin density only along the direction that is being tested, so a tilt of the spins away from that direction has no exchange field.", "The finest k-mesh has 640 points, with a smearing of 0.05 eV. The directions are compared by their free energies at that smearing. The PAW data and the cutoff, of 594 eV, are the defaults of the DFT code."]}, "run_times": {"this_property": ["r²SCAN single point (12 atoms, 80 k-points, spin-polarised): 26 s on 4 vCPUs (Intel Xeon).", "NumPy and SciPy, dipolar sum over the spin density: 12 s on 4 vCPUs (Intel Xeon).", "r²SCAN single point with force-theorem magnetic anisotropy, continued from the converged state, 2 runs (12 atoms, 80 k-points, spin-polarised): 91 s and 7.5 min (640-point k-mesh for the non-self-consistent bands) on 4 vCPUs (Intel Xeon).", "Together these used 38 vCPU-minutes."]}}